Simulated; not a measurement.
{"property": "hyperfine couplings of a paramagnetic defect, as ESR and ENDOR would see them", "host": "wurtzite ZnO", "formula": "ZnO", "defect": "Ga on a site of Zn next to a vacancy of Zn", "symbol": "Ga_Zn–v_Zn", "charge": 0, "spin_S": "1/2", "method": "Every coupling is calculated by DFT, and not measured, in the plane-wave PAW program VASP 6.6.1 (a patched build), with the tensors as in Szász, Hornos, Marsman and Gali (Phys. Rev. B 88, 075202). Each is under its method's name: the screened hybrid HSE06; DD-PBE0, an unscreened hybrid with a share of 1/ε∞ = 0.229 of exact exchange (with ε∞ from r²SCAN in our DFT code); the meta-GGA r²SCAN; or the GGA PBEsol. With less exact exchange a trapped carrier tends to spread further. The cell has 140 sites, on r²SCAN's lattice from our DFT code, with the Γ point alone, a cutoff of 405 eV and the PAW files Ga_d_GW, O and Zn_GW. The starting structure and the spin came from an earlier search over sites, shapes and spins, in r²SCAN and HSE06 in our DFT code. HSE06 relaxed it at that spin, aiming at forces under 0.05 eV/Å. Each method was then made self-consistent at that one structure and spin, from HSE06's orbitals. To show the one k-point's error, which is probably smaller in the hybrids, PBEsol was also run on a 2×2×2 Monkhorst–Pack mesh. The contact term includes VASP's perturbative term for the core's polarisation at O, which VASP finds with a GGA's potential in every method. It leaves out the frozen core's polarisation at Ga and Zn. The calculation is scalar-relativistic, with no spin–orbit coupling, and so has no g shift and no orbital term. It has no vibrations either. Nuclear spins, moments and abundances are from EasySpin's table, after Stone (IAEA INDC(NDS)-0658 and 0650). For Zn the quadrupole moment is from Stone's later table (INDC(NDS)-0833).", "lab_check": "For nuclei other than transition-metal guests' own, the method passed its check against 73 measured couplings of 45 centres: HSE06's median error in a coupling's size was 7%, with 65 within 30%. DD-PBE0's was 7%, r²SCAN's 10% and PBEsol's 19%. HSE06's median error in 16 measured quadrupole couplings' sizes was 8%, and 58 of 71 centres had the point group of their source's model. Signs weren't checked, and many of the measured values were read from abstracts or from others' tables. Another 8 measured centres have no finished calculation.", "known_error": "In tests in HSE06 on a few centres, the largest coupling of the atom with the most spin changed by up to 7% in a cell twice as large (5 centres, in SiC, AlN, Si₃N₄ and HfO₂), by up to 3% with a higher cutoff and finer grids (9 centres), and by under 1% when relaxed further (10). In the first two of those tests, weaker couplings changed by up to 11% and 6%. All of those were at the Γ point. For five more centres in smaller cells of InGaZnO₄, In₂O₃ and ZnO, three of them at a mean-value point, the higher cutoff and finer grids changed none by over 4%. In narrower gaps the spin reaches further, and the errors are larger: for Se⁺ in Si, in PBEsol, 512 sites on a mesh changed the nearest Si's coupling by about 20%, and a weaker one by over a factor of two. Each PAW file was tested on a few small radicals or free ions, against all-electron X2C in PySCF in the same functional, with the coupling's operator by our own code. Each isotope below has VASP's error in a for the worst test with s-like spin, and for the worst with pure p or d spin, whose a comes from polarisation alone, where there was such a test. Those errors are percentages of the all-electron HSE06 value, and a positive one lies on the side away from zero. With p or d spin, much of r²SCAN's and PBEsol's difference from HSE06 in a is this error in the core's treatment, so b and the atoms' spins compare the functionals more fairly. The field gradients weren't tested in that way. Quadrupole couplings of B, Zn, Ga, Ge and In may be somewhat off. Searching 61 defects again, with three times the random moves, found a lower state at 7 of their 183 stable charges (4%).", "definitions": "Couplings are for H = S·A·I, with the state's whole spin S, and include the sign of the isotope's magnetic moment. The isotropic part a is the contact term. The axial part b is half of the dipolar principal value of largest size, so an axial tensor has a + 2b along its axis and a − b across it. At g = 2, 28.0 MHz splits a line by 1 mT. Vzz is the electric field gradient's principal value of largest size, and η is |Vxx − Vyy|/|Vzz|. In the methods other than HSE06, b and Vzz are from the principal values whose axes lie nearest to HSE06's. An atom's spin is the net spin, in electrons, of all the space that is nearer to it than to any other atom, so a vacancy's is shared among its neighbours. The parts by angular momentum are those within its PAW sphere, which misses much of a diffuse orbital and can take in some of a neighbour's. Places are in Å from the defect's middle. They and the axes are in the Cartesian frame of the primitive cell below. A small v is a vacancy.", "notes": ["In PBEsol on the mesh a level is partly filled, or a filled one lies above an empty one, so there the state isn't a gapped ground state at this spin."], "structure_in_HSE06": {"in_words": "One Ga lies on a 4-fold site of Zn, with 4 O at 1.80 to 1.90 Å. A 4-fold site of Zn is empty, 3.18 Å from the Ga.", "atoms_as_element_x_y_z_spin": ["Ga 0.80 -0.46 1.29 0.00", "O -0.72 0.43 0.94 0.00", "O 0.82 -2.24 0.73 0.00", "O 2.36 0.41 0.73 0.00", "O 0.85 -0.50 3.20 0.00", "O 0.92 -0.51 -1.95 0.01", "O -2.54 -0.52 -1.97 0.02", "O -0.80 2.58 -2.01 0.86"]}, "spin_on_all_atoms_by_element": {"HSE06": {"Ga": 0.0, "O": 0.98, "Zn": 0.02}, "DD-PBE0": {"Ga": 0.0, "O": 0.98, "Zn": 0.02}, "r²SCAN": {"Ga": 0.0, "O": 0.92, "Zn": 0.09}, "PBEsol": {"Ga": 0.0, "O": 0.87, "Zn": 0.13}, "PBEsol on the mesh": {"Ga": 0.0, "O": 0.87, "Zn": 0.13}}, "isotopes": {"⁶⁹Ga": {"I": "3/2", "γ/2π_MHz/T": 10.248, "Q_barn": 0.171, "natural_abundance_percent": 60.108, "tests_on_radicals": {"with s-like spin": {"all_electron_a_in_HSE06_MHz": 1783, "VASP's_error_percent": {"HSE06": -1, "r²SCAN": -3, "PBEsol": 0}}, "with pure p spin": {"all_electron_a_in_HSE06_MHz": -310, "VASP's_error_percent": {"HSE06": 22, "r²SCAN": 31, "PBEsol": 5}}, "VASP's_error_in_b_in_HSE06_percent": -2}}, "¹⁷O": {"I": "5/2", "γ/2π_MHz/T": -5.774, "Q_barn": -0.0256, "natural_abundance_percent": 0.038, "tests_on_radicals": {"with s-like spin": {"all_electron_a_in_HSE06_MHz": -275, "VASP's_error_percent": {"HSE06": 3, "r²SCAN": 15, "PBEsol": 6}}, "with pure p spin": {"all_electron_a_in_HSE06_MHz": -58.8, "VASP's_error_percent": {"HSE06": 5, "r²SCAN": 69, "PBEsol": 19}}, "VASP's_error_in_b_in_HSE06_percent": 2}}, "⁶⁷Zn": {"I": "5/2", "γ/2π_MHz/T": 2.669, "Q_barn": 0.122, "natural_abundance_percent": 4.1, "tests_on_radicals": {"with s-like spin": {"all_electron_a_in_HSE06_MHz": 577, "VASP's_error_percent": {"HSE06": -2, "r²SCAN": -1, "PBEsol": 0}}, "VASP's_error_in_b_in_HSE06_percent": 3}}}, "about_the_shells": "No symmetry was imposed on the runs. The approximate point group has those of the crystal's operations that keep the nearby atoms within 0.07 Å (0.2 Å in a flexible network, if its bonds match), and the main spins and their couplings within 15%, in HSE06 or on a mesh if one was run. Spins and tensors are averaged over it, since the supercell and its k-point often have less symmetry than the defect. Where they split like nuclei by more than that, the group found is too low. A shell is the nuclei of one element that lie about as far from the defect's middle and whose principal values match within about 5% of the largest, by symmetry or by chance. Its values are their mean, and its place, neighbours and axis are those of one of them. Only the defect's own atoms, those with the most spin and the most strongly coupled are given, and none that lies nearly as close to the defect's image in the next cell. The values are for one frozen structure, whose spin can be gathered on fewer atoms than ESR finds. A real centre that hops or tunnels between like distortions shows their average, and one on another of the host's sites may differ.", "approximate_point_group": "C1", "shells": [{"nucleus": "⁶⁹Ga", "count": 1, "role": "the defect's own", "place_Å": "0.80 -0.46 1.29", "from_the_nearest_atom_with_the_most_spin_Å": 4.77, "neighbours": "4 O at 1.80 to 1.90 Å", "spin_on_each_atom": {"HSE06": 0.0, "DD-PBE0": 0.0, "r²SCAN": 0.0, "PBEsol": 0.0, "PBEsol on the mesh": 0.0}, "isotropic_a_MHz": {"HSE06": -0.76, "DD-PBE0": -0.76, "r²SCAN": -1.68, "PBEsol": -1.71, "PBEsol on the mesh": -1.87}, "axial_b_MHz": {"HSE06": 0.15, "DD-PBE0": 0.15, "r²SCAN": 0.07, "PBEsol": 0.05, "PBEsol on the mesh": 0.08}, "principal_values_in_HSE06_MHz": [-0.94, -0.88, -0.46], "axis_of_b_in_HSE06": "0.38 -0.63 0.68", "quadrupole_coupling_eQVzz/h_MHz": {"HSE06": -21.8, "DD-PBE0": -21.7, "r²SCAN": -20.9, "PBEsol": -20.6, "PBEsol on the mesh": -20.6}, "η_in_HSE06": 0.55}, {"nucleus": "¹⁷O", "count": 1, "role": "the one with the most spin in HSE06", "place_Å": "-0.80 2.58 -2.01", "neighbours": "3 Zn at 2.00 to 2.01 Å", "spin_on_each_atom": {"HSE06": 0.857, "DD-PBE0": 0.841, "r²SCAN": 0.543, "PBEsol": 0.4, "PBEsol on the mesh": 0.403}, "spin_in_its_sphere_in_HSE06": {"s": 0.013, "p": 0.681}, "isotropic_a_MHz": {"HSE06": -55.4, "DD-PBE0": -52.7, "r²SCAN": -67.0, "PBEsol": -17.1, "PBEsol on the mesh": -17.1}, "core's_part_of_a_in_HSE06_MHz": 108, "axial_b_MHz": {"HSE06": -126, "DD-PBE0": -124, "r²SCAN": -80.5, "PBEsol": -57.3, "PBEsol on the mesh": -56.7}, "principal_values_in_HSE06_MHz": [-307, 70.3, 70.2], "axis_of_b_in_HSE06": "0.00 0.95 -0.31", "quadrupole_coupling_eQVzz/h_MHz": {"HSE06": -13.2, "DD-PBE0": -12.8, "r²SCAN": -6.31, "PBEsol": -2.97, "PBEsol on the mesh": -2.8}, "η_in_HSE06": 0.01}, {"nucleus": "⁶⁷Zn", "count": 1, "place_Å": "0.91 3.28 -1.25", "from_the_nearest_atom_with_the_most_spin_Å": 2.0, "neighbours": "4 O at 1.94 to 2.00 Å", "spin_on_each_atom": {"HSE06": 0.005, "DD-PBE0": 0.006, "r²SCAN": 0.011, "PBEsol": 0.013, "PBEsol on the mesh": 0.013}, "spin_in_its_sphere_in_HSE06": {"s": -0.005, "p": -0.006, "d": 0.016}, "isotropic_a_MHz": {"HSE06": -19.0, "DD-PBE0": -19.1, "r²SCAN": -18.8, "PBEsol": -13.5, "PBEsol on the mesh": -13.1}, "axial_b_MHz": {"HSE06": -1.78, "DD-PBE0": -1.86, "r²SCAN": -2.15, "PBEsol": -2.01, "PBEsol on the mesh": -1.87}, "principal_values_in_HSE06_MHz": [-22.6, -17.7, -16.8], "axis_of_b_in_HSE06": "-0.45 0.27 0.85", "quadrupole_coupling_eQVzz/h_MHz": {"HSE06": 13.4, "DD-PBE0": 13.3, "r²SCAN": 10.5, "PBEsol": 9.32, "PBEsol on the mesh": 9.11}, "η_in_HSE06": 0.42}, {"nucleus": "⁶⁷Zn", "count": 1, "place_Å": "-2.52 3.28 -1.25", "from_the_nearest_atom_with_the_most_spin_Å": 2.0, "neighbours": "4 O at 1.93 to 2.00 Å", "spin_on_each_atom": {"HSE06": 0.005, "DD-PBE0": 0.006, "r²SCAN": 0.01, "PBEsol": 0.013, "PBEsol on the mesh": 0.012}, "spin_in_its_sphere_in_HSE06": {"s": -0.005, "p": -0.006, "d": 0.016}, "isotropic_a_MHz": {"HSE06": -18.6, "DD-PBE0": -18.7, "r²SCAN": -18.6, "PBEsol": -13.5, "PBEsol on the mesh": -12.9}, "axial_b_MHz": {"HSE06": -1.74, "DD-PBE0": -1.82, "r²SCAN": -2.07, "PBEsol": -1.94, "PBEsol on the mesh": -1.77}, "principal_values_in_HSE06_MHz": [-22.1, -17.3, -16.4], "axis_of_b_in_HSE06": "0.45 0.27 0.85", "quadrupole_coupling_eQVzz/h_MHz": {"HSE06": 14.0, "DD-PBE0": 13.9, "r²SCAN": 11.0, "PBEsol": 9.81, "PBEsol on the mesh": 9.63}, "η_in_HSE06": 0.48}, {"nucleus": "⁶⁷Zn", "count": 1, "place_Å": "-0.80 2.28 -3.99", "from_the_nearest_atom_with_the_most_spin_Å": 2.01, "neighbours": "4 O at 1.92 to 2.01 Å", "spin_on_each_atom": {"HSE06": 0.008, "DD-PBE0": 0.009, "r²SCAN": 0.015, "PBEsol": 0.017, "PBEsol on the mesh": 0.017}, "spin_in_its_sphere_in_HSE06": {"s": -0.004, "p": -0.007, "d": 0.019}, "isotropic_a_MHz": {"HSE06": -17.5, "DD-PBE0": -17.5, "r²SCAN": -17.9, "PBEsol": -13.0, "PBEsol on the mesh": -12.7}, "axial_b_MHz": {"HSE06": 2.19, "DD-PBE0": 2.3, "r²SCAN": 2.89, "PBEsol": 2.74, "PBEsol on the mesh": 2.44}, "principal_values_in_HSE06_MHz": [-20.2, -19.1, -13.1], "axis_of_b_in_HSE06": "0.00 0.74 0.68", "quadrupole_coupling_eQVzz/h_MHz": {"HSE06": 13.8, "DD-PBE0": 13.6, "r²SCAN": 8.75, "PBEsol": 7.03, "PBEsol on the mesh": 7.34}, "η_in_HSE06": 0.28}, {"nucleus": "¹⁷O", "count": 1, "place_Å": "-2.42 5.12 -1.91", "from_the_nearest_atom_with_the_most_spin_Å": 3.01, "neighbours": "4 Zn at 1.96 to 1.99 Å", "spin_on_each_atom": {"HSE06": 0.031, "DD-PBE0": 0.033, "r²SCAN": 0.041, "PBEsol": 0.039, "PBEsol on the mesh": 0.035}, "spin_in_its_sphere_in_HSE06": {"s": 0.001, "p": 0.029}, "isotropic_a_MHz": {"HSE06": -4.27, "DD-PBE0": -4.02, "r²SCAN": -4.77, "PBEsol": -1.36, "PBEsol on the mesh": -1.77}, "core's_part_of_a_in_HSE06_MHz": 4.79, "axial_b_MHz": {"HSE06": -5.76, "DD-PBE0": -6.04, "r²SCAN": -7.28, "PBEsol": -6.67, "PBEsol on the mesh": -5.79}, "principal_values_in_HSE06_MHz": [-15.8, 1.52, 1.45], "axis_of_b_in_HSE06": "-0.38 0.92 -0.05", "quadrupole_coupling_eQVzz/h_MHz": {"HSE06": -0.54, "DD-PBE0": -0.57, "r²SCAN": -0.6, "PBEsol": -0.56, "PBEsol on the mesh": -0.47}, "η_in_HSE06": 0.51}, {"nucleus": "¹⁷O", "count": 1, "place_Å": "0.82 5.12 -1.91", "from_the_nearest_atom_with_the_most_spin_Å": 3.01, "neighbours": "4 Zn at 1.96 to 1.99 Å", "spin_on_each_atom": {"HSE06": 0.03, "DD-PBE0": 0.032, "r²SCAN": 0.04, "PBEsol": 0.038, "PBEsol on the mesh": 0.035}, "spin_in_its_sphere_in_HSE06": {"s": 0.001, "p": 0.029}, "isotropic_a_MHz": {"HSE06": -4.18, "DD-PBE0": -3.89, "r²SCAN": -4.49, "PBEsol": -1.13, "PBEsol on the mesh": -1.68}, "core's_part_of_a_in_HSE06_MHz": 4.73, "axial_b_MHz": {"HSE06": -5.69, "DD-PBE0": -5.95, "r²SCAN": -7.16, "PBEsol": -6.52, "PBEsol on the mesh": -5.71}, "principal_values_in_HSE06_MHz": [-15.6, 1.54, 1.48], "axis_of_b_in_HSE06": "0.38 0.93 -0.05", "quadrupole_coupling_eQVzz/h_MHz": {"HSE06": -0.57, "DD-PBE0": -0.6, "r²SCAN": -0.61, "PBEsol": -0.55, "PBEsol on the mesh": -0.46}, "η_in_HSE06": 0.41}, {"nucleus": "⁶⁷Zn", "count": 1, "place_Å": "-0.80 6.06 -1.29", "from_the_nearest_atom_with_the_most_spin_Å": 3.55, "neighbours": "4 O at 1.97 to 1.98 Å", "spin_on_each_atom": {"HSE06": -0.001, "DD-PBE0": -0.001, "r²SCAN": 0.001, "PBEsol": 0.002, "PBEsol on the mesh": 0.002}, "spin_in_its_sphere_in_HSE06": {"p": -0.001, "d": 0.001}, "isotropic_a_MHz": {"HSE06": -1.78, "DD-PBE0": -1.88, "r²SCAN": -3.35, "PBEsol": -3.01, "PBEsol on the mesh": -2.43}, "axial_b_MHz": {"HSE06": -0.1, "DD-PBE0": -0.12, "r²SCAN": -0.36, "PBEsol": -0.47, "PBEsol on the mesh": -0.38}, "principal_values_in_HSE06_MHz": [-1.99, -1.78, -1.58], "quadrupole_coupling_eQVzz/h_MHz": {"HSE06": -0.94, "DD-PBE0": -0.92, "r²SCAN": -0.48, "PBEsol": -0.45, "PBEsol on the mesh": -0.54}, "η_in_HSE06": 0.55}], "agreement_between_methods": {"about": "Each is against HSE06. The overlap is 1 − Σ|s − s′|/Σ(|s| + |s′|) over all atoms, and is 1 where their spins are the same. The counts and the mean are over the shells above that have a principal value of 5 MHz or more in HSE06, and the mean is of the changes' sizes, in the principal value whose axis lies nearest to that of HSE06's largest. DD-PBE0 has nearly HSE06's share of exact exchange in this host, so their agreement is little test.", "DD-PBE0": {"overlap_of_the_atoms'_spins": 0.98, "shells_with_the_same_sign_of_a": "6 of 6", "same_strongest_shell": true, "mean_change_in_the_largest_principal_value_percent": 1}, "r²SCAN": {"overlap_of_the_atoms'_spins": 0.69, "shells_with_the_same_sign_of_a": "6 of 6", "same_strongest_shell": true, "mean_change_in_the_largest_principal_value_percent": 13}, "PBEsol": {"overlap_of_the_atoms'_spins": 0.55, "shells_with_the_same_sign_of_a": "6 of 6", "same_strongest_shell": true, "mean_change_in_the_largest_principal_value_percent": 23}}, "host_crystal": {"space_group": "P6_3mc", "primitive_cell_Å": ["3.2354 0.0000 0.0000", "-1.6177 2.8020 0.0000", "0.0000 0.0000 5.2115"], "supercell_matrix": [[2, 4, -1], [1, -3, -1], [-4, -3, -1]], "nearest_image_Å": 12.4}, "run_times": ["a rough start in PBEsol or PBEsol+U, an HSE06 relaxation, and the couplings in HSE06 and then in the three other methods, and in PBEsol on a mesh, in VASP (139 atoms): 5,190 s on 32 vCPUs (AMD EPYC)."]}